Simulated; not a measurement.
{"formula": "Sn2Sb2Te5", "space_group": "P-3m1", "property": "Seebeck coefficient against doping and temperature", "of": {"carriers": "electrons"}, "method": {"name": "Boltzmann equation at a constant relaxation time, on HSE06's bands with spin–orbit coupling, as our own script fitted them to its levels and r²SCAN's", "program": "The DFT code and BoltzTraP2 26.3.1", "known_error": "In our tests on five undoped semimetals at 300 K, it had the wrong sign in two, and missed the measured coefficients by 8 to 79 μV/K, while it gave another, Fe₂VAl, a false gap of about 1 eV. In later tests with the DFT code on ScAs and WSi₂, whose bands overlap by over 1 eV, it had the right signs, and missed their small coefficients by up to 7 μV/K. In our tests on 16 doped crystals with gaps under 1 eV in r²SCAN, it missed 66 measured coefficients by 20 μV/K in the median, and nine in ten by under 70. Our checks add no k-points between the lines that a note describes, so a value can occasionally be off by several times what they show, above all where many bands cross near an edge, as in a supercell."}, "notes": ["Each mass is that of one parabolic band with as many electrons and the same conductivity or Seebeck coefficient. Those are of the electrons alone, and count the undoped crystal's own among them.", "The values without an axis are for grains of all orientations side by side.", "While one sign of carrier conducts, the coefficient depends on how the relaxation time changes with energy, and not on its length. The second set of values has scattering in proportion to the density of states, which in doped crystals missed measurements by more, nearly always falling short, and sometimes had the wrong sign.", "Doping only moves the Fermi level in the static crystal's bands, which is crude at 10²¹ per cm³. Phonon drag and polarons are left out, and whether the crystal can be so doped or so heated isn't calculated.", "The remaining notes are on the crystal's structure and ground state.", "Without spin–orbit coupling, a narrow gap in r²SCAN+rVV10 of a compound of Sb, Te, Hg or Tl can be too wide as well as too narrow.", "With spin–orbit coupling a gap in r²SCAN+rVV10 is usually too narrow, so it needn't be nearer the real one than the gap without."], "caution": "Some of these results are doubtful; see the notes after them.", "structure": {"cell": {"a": 4.369, "c": 17.587}, "sites": [["Sn", "2d", "1/3", "2/3", 0.1076], ["Sb", "2c", 0, 0, 0.3246], ["Te", "1a", 0, 0, 0], ["Te", "2d", "1/3", "2/3", 0.4179], ["Te", "2d", "1/3", "2/3", 0.7872]], "relaxed_in": "r²SCAN+rVV10", "starting_structure": "a calculated one, made by putting other elements into a structure from the Materials Project or the Crystallography Open Database and relaxing it with the learned potential PET-OMat"}, "values": {"net_doping_per_cm3": [1e+18, 1e+19, 1e+20, 1e+21], "seebeck_coefficient_microvolt_per_K": {"300 K": [-285, -167, -62, null], "600 K": [98, -183, -126, null], "900 K": [115, 25, -184, null]}, "seebeck_coefficient_with_scattering_by_density_of_states_microvolt_per_K": {"300 K": [-161, -26, -52, null], "600 K": [-13, -91, -62, -2], "900 K": [-10, -39, -72, -4]}, "seebeck_coefficient_by_axis_microvolt_per_K": {"a": {"300 K": [-287, -170, -63, null], "600 K": [58, -196, -121, -81], "900 K": [79, -8, -174, -108]}, "c": {"300 K": [-260, -133, -52, null], "600 K": [347, -23, -208, null], "900 K": [288, null, null, null]}}, "conductivity_over_relaxation_time_1e18_per_ohm_m_s": {"300 K": [0.14, 1.0, 6.7, null], "600 K": [0.61, 0.95, 6.6, 61], "900 K": [2.5, 2.5, 6.6, 56]}, "conductivity_over_relaxation_time_by_axis_1e18_per_ohm_m_s": {"a": {"300 K": [0.2, 1.4, 9.7, null], "600 K": [0.79, 1.3, 9.3, 72], "900 K": [3.1, 3.1, 8.9, 66]}, "c": {"300 K": [0.034, 0.22, 0.75, null], "600 K": [0.25, 0.21, 1.1, null], "900 K": [1.3, 1.1, null, null]}}, "undoped_seebeck_coefficient_microvolt_per_K": {"300 K": 89, "600 K": 155, "900 K": 125}, "undoped_seebeck_coefficient_with_scattering_by_density_of_states_microvolt_per_K": {"300 K": null, "600 K": 10, "900 K": -7}, "undoped_seebeck_coefficient_by_axis_microvolt_per_K": {"a": {"300 K": 72, "600 K": 116, "900 K": 89}, "c": {"300 K": 236, "600 K": 378, "900 K": 294}}, "undoped_conductivity_over_relaxation_time_1e18_per_ohm_m_s": {"300 K": 0.03, "600 K": 0.63, "900 K": 2.5}, "undoped_conductivity_over_relaxation_time_by_axis_1e18_per_ohm_m_s": {"a": {"300 K": 0.041, "600 K": 0.81, "900 K": 3.1}, "c": {"300 K": 0.0098, "600 K": 0.28, "900 K": 1.3}}, "undoped_carriers_of_each_sign_per_cm3": {"300 K": 8.7e+16, "600 K": 2.8e+18, "900 K": 1.4e+19}, "fermi_level_above_the_conduction_band_bottom_eV": {"300 K": [-0.01, 0.06, 0.19, null], "600 K": [-0.06, 0.01, 0.17, 0.49], "900 K": [-0.05, -0.02, 0.14, 0.46]}, "conductivity_mass_in_electron_masses": {"300 K": [0.2, 0.28, 0.42, null], "600 K": [0.33, 0.35, 0.43, 0.46], "900 K": [0.4, 0.41, 0.44, 0.5]}, "seebeck_mass_in_electron_masses": {"300 K": [0.21, 0.33, 0.46, null], "600 K": [0.39, 0.42, 0.52, null], "900 K": [0.56, 0.57, 0.7, null]}, "highest_power_factor_over_relaxation_time_1e10_W_per_m_K2_s": {"300 K": 16, "600 K": null, "900 K": null}, "doping_at_that_power_factor_per_cm3": {"300 K": 9e+20, "600 K": null, "900 K": null}, "seebeck_coefficient_at_that_power_factor_microvolt_per_K": {"300 K": -52, "600 K": null, "900 K": null}, "with_a_coefficient_of_at_least_100_microvolt_per_K": {"highest_power_factor_over_relaxation_time_1e10_W_per_m_K2_s": {"300 K": 3.7, "600 K": null}, "doping_at_that_power_factor_per_cm3": {"300 K": 3e+19, "600 K": null}, "seebeck_coefficient_at_that_power_factor_microvolt_per_K": {"300 K": -117, "600 K": null}}, "gap_of_these_bands_eV": 0.15}, "ground_state": {"method": "r²SCAN+rVV10", "program": "dft", "energy_above_hull_meV_per_atom": 2, "magnetic_order": "none"}, "notes_on_the_results": {"notes": ["The bands are r²SCAN's, corrected by a fit to HSE06's own levels at 46 k-points. Near the edges the fit misses a point that is left out of it by about 9 meV, on average.", "The bands have a gap of 0.15 eV, against a gap of 0.03 eV in r²SCAN with spin–orbit coupling. HSE06 was made self-consistent on a thin k-mesh, which can widen a narrow gap by about 0.05 eV.", "The sums count the calculated bands' states within 1.2 eV of the band edges, with BoltzTraP2's limit on the Fermi function's argument (fd._FD_XMAX) set to 60. For the second set, our script finds the mean squared velocity at each energy in bins of 0.005 meV, on up to eight randomly shifted k-meshes.", "BoltzTraP2 interpolated the bands from 1,543 k-points that symmetry leaves distinct, and misses further points near the edges by about 1 meV. The crystal's lattice planes lie up to 17.6 Å apart, so each k-point near a band edge was put on a line of 16 across the zone, at right angles to those planes. As a check, the sums were repeated with lines of half as many, and with a Fourier series that is smoother from one line to the next, and on a coarser mesh of the interpolated bands, each time with other random shifts. That changes the given tables of Seebeck coefficients and conductivities by 5% or less, with a coefficient's size taken as at least 86 μV/K and at most 500. Any that it changes by over 5%, or doesn't give, is null, as is an axis's coefficient wherever its conductivity is. So is any mass or power factor that rests on one, or itself changes by over 10%, or whose best doping isn't settled.", "The undoped crystal's own electrons and holes change the coefficient by 10 μV/K or more up to 10¹⁸ per cm³ at 300 K, up to 10¹⁹ at 600 K and up to 10²⁰ at 900 K, and the second set's often at heavier doping and lower temperature too. Those values, of which some even have their sign reversed, hang on the gap, and on giving electrons and holes the same relaxation time.", "The undoped values hang on the gap, and the coefficient above all on the assumption that electrons and holes have the same relaxation time. At 900 K the two sets disagree even in its sign, so the bands alone don't settle it. At 300 K they hold only for a perfect crystal, since a real one's defects can outnumber so few carriers.", "A Seebeck coefficient is also null where the Fermi level would lie over 0.5 eV beyond the gap, which wasn't calculated.", "The highest power factor is sought among the dopings of 10¹⁷ to 10²¹ per cm³ that give the coefficient the carriers' own sign, and leave the Fermi level within 0.5 eV of the gap. At 300 K it is still rising at one of those limits. At 300 K its coefficient is under 100 μV/K in size, so the carriers' own conduction of heat would leave a poor thermoelectric."]}, "run_times": {"this_property": ["r²SCAN single point, 2 runs (9 atoms): 7 s (36 k-points) and 11 s (225 k-points) on 4 vCPUs (AMD EPYC).", "r²SCAN single point with band energies, 4 runs (9 atoms, 98 k-points): from 10 s (bands at 14 k-points) to 19 s (bands at 72 k-points) on 4 vCPUs (AMD EPYC), summing to 56 s.", "r²SCAN+SOC single point with band energies, 5 runs (9 atoms, 98 k-points): from 12 s (bands at 4 k-points) to 34 s (bands at 97 k-points) on 16 vCPUs (AMD EPYC), summing to 1.7 min.", "Gaussian-process model of a hybrid's correction to the bands, 4 runs: 1 to 2 s each on 4 vCPUs (Intel Xeon), summing to 6 s.", "HSE06+SOC single point with band energies, 3 runs (9 atoms, 16 k-points, light settings): from 2.2 min (bands at 12 k-points) to 3.4 min (bands at 18 k-points) on 16 vCPUs (AMD EPYC), summing to 8.2 min.", "r²SCAN+SOC single point with band energies, 14 runs (9 atoms, 98 k-points): from 67 s (bands at 98 k-points) to 90 s (bands at 97 k-points) on 16 vCPUs (Intel Xeon), summing to 18 min.", "BoltzTraP2, band interpolation and Boltzmann transport, 4 runs (9 atoms, 9 bands): from 40 s (779 irreducible k-points) to 71 s (1,543 irreducible k-points) on 4 vCPUs (Intel Xeon), summing to 3.7 min.", "Together these used 7.9 vCPU-hours."]}}